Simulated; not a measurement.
{"material": "amorphous Sb₃₀Si₁₅Se₅₅", "family": "infrared chalcogenide glasses", "design": {"base": "Se", "second": "Si", "second_percent": 15, "third": "Sb", "third_percent": 30, "fourth": null, "fourth_percent": 0}, "nominal_atomic_percent": {"Sb": 30.0, "Se": 55.0, "Si": 15.0}, "method": "One cell of this glass, which learned potentials quenched from the melt and DFT then relaxed. One cell's values scatter about the glass's. The melts were cooled under a load, which was chosen to bring six trial glasses near their measured densities. So fast a quench leaves more disorder than a real glass has, and the composition may really crystallise or unmix. VASP then calculated the cells in r²SCAN+rVV10 at one k-point, without spin. A cell counts as relaxed if no force is over 0.15 eV/Å. A learned potential proposes how the ions follow a strain or a field, and directions in which it slides are pinned. That can leave one cell's modulus a fifth too high. The moduli are Voigt's averages, an upper bound. Neighbours are counted within 0.4 Å of the sum of their covalent radii but not across four-membered rings, and their means are over the atoms. The mean bond length averages each kind of bond's median. The formation energy is from the elements' crystals and molecules, whose runs had their own cutoff and k-meshes, with no correction. The electrons' responses are plain r²SCAN's. The spectrum is of independent electrons on a finer mesh, with the empty bands raised by HSE06's shift. Tauc's line is fitted where α is 100,000 to 400,000 per cm. The index is at 1550 nm, from that spectrum alone. The index leaves out the defects' absorption, below the Tauc gap or under 0.25 eV in r²SCAN. A nearly gapless cell's index can be a fifth from the others'.", "check_against_measurements": {"summary": "Against measurements on chalcogenide films and glasses, this method's mean error, and its root-mean-square error in a change, were: density 3% low and 4% (32 cases, and 1 with no value); Young's modulus 14% low and 20% (32 cases); index 7% high and 11% (18 cases); dielectric constant κ 4% high and 24% (8 cases, and 2 with no value); Tauc gap 22% low and 29% (27 cases). Over amorphous materials of all sorts, they were 1% high and 2% for 50 bond lengths, and 1% high and 13% for 53 coordination numbers. Between like materials the Tauc gap did no better than predicting no change. There were too few cases to judge dielectric constant κ. No formation energy or thermal conductivity was compared.", "properties": {"density": {"bar": "met", "least_change_taken_as_resolved": "10%"}, "Young's modulus": {"bar": "missed, with an error in a change of 20%, against a bar of 13% and 44% for predicting no change", "least_change_taken_as_resolved": "22%"}, "refractive index": {"bar": "missed, with an error in a change of 11%, against a bar of 3.5% and 22% for predicting no change", "least_change_taken_as_resolved": "13%"}, "mean bond length": {"bar": "missed, with an error in a change of 2.7% among films, against a bar of 2% and 22% for predicting no change", "least_change_taken_as_resolved": "4%"}, "mean coordination number": {"bar": "missed, with an error in a change of 13% (15% among films), against a bar of 10% and 69% for predicting no change", "least_change_taken_as_resolved": "17%"}}, "failed": {"Tauc gap, between like materials": "an error in a change of 29%, against a bar of 9% and 24% for predicting no change"}}, "atoms_in_the_cell": {"Sb": 30, "Se": 55, "Si": 15}, "density_g_per_cm3": 4.504, "youngs_modulus_gpa": 18.459, "mean_coordination": 2.7, "mean_bond_length_angstrom": 2.525, "formation_energy_ev_per_atom": -0.237, "bulk_modulus_gpa": 15.07, "shear_modulus_gpa": 7.122, "failures": [], "structure_from_the_learned_potential": {"cubic_cell_side_angstrom": 14.47, "positions_angstrom": {"Sb": [[9.571, 7.951, 2.821], [13.444, 8.749, 3.233], [8.785, 10.846, 14.198], [4.23, 2.376, 4.833], [7.643, 11.793, 3.826], [11.98, 0.033, 10.024], [1.657, 3.134, 9.653], [13.25, 5.592, 6.095], [13.426, 9.974, 6.884], [12.458, 11.497, 3.207], [9.815, 10.714, 2.392], [8.924, 13.288, 7.694], [3.562, 13.194, 0.204], [2.826, 13.519, 5.599], [12.537, 9.243, 9.573], [7.172, 0.768, 1.579], [10.187, 3.526, 4.333], [6.635, 3.024, 3.364], [9.344, 4.339, 8.211], [5.249, 4.244, 6.881], [9.059, 5.805, 5.753], [9.012, 2.153, 14.427], [14.443, 11.189, 10.661], [6.574, 12.056, 1.141], [5.817, 4.248, 12.906], [2.225, 9.478, 10.011], [8.245, 1.533, 5.252], [0.424, 0.529, 2.422], [12.567, 14.056, 6.066], [0.25, 7.332, 9.487]], "Se": [[14.108, 9.868, 13.031], [13.039, 2.482, 9.783], [3.26, 0.092, 2.326], [12.06, 1.173, 2.472], [5.013, 0.063, 7.024], [7.348, 5.415, 9.618], [4.323, 2.662, 9.767], [9.368, 7.986, 11.535], [1.57, 10.457, 1.321], [13.878, 5.188, 3.58], [8.389, 8.543, 7.773], [5.999, 8.683, 10.316], [4.162, 11.539, 4.514], [6.032, 11.504, 7.832], [11.199, 6.406, 8.734], [10.659, 12.194, 6.062], [8.058, 7.838, 0.658], [1.592, 0.963, 8.229], [9.023, 14.071, 2.976], [10.194, 4.251, 11.648], [4.505, 8.523, 6.865], [3.699, 13.434, 10.326], [0.837, 8.184, 7.052], [1.11, 4.539, 6.697], [6.943, 8.925, 4.016], [1.181, 13.426, 13.403], [14.47, 12.8, 4.748], [4.673, 6.784, 2.261], [6.383, 11.874, 11.999], [1.643, 6.914, 14.382], [2.3, 11.732, 7.484], [0.598, 1.666, 4.769], [2.991, 4.274, 3.487], [7.196, 2.661, 7.521], [7.714, 4.368, 0.204], [12.721, 6.614, 12.227], [11.713, 4.311, 0.544], [5.272, 6.805, 12.949], [10.281, 0.943, 8.305], [6.573, 5.634, 5.091], [0.572, 2.77, 0.999], [1.352, 2.573, 12.181], [5.023, 9.994, 0.947], [12.72, 12.433, 0.791], [11.797, 8.553, 5.293], [3.804, 3.968, 0.072], [11.912, 7.885, 1.384], [7.321, 0.518, 10.697], [11.868, 3.321, 6.309], [12.505, 1.075, 13.279], [9.554, 13.333, 13.337], [13.459, 13.175, 8.381], [3.32, 9.749, 12.441], [9.57, 11.957, 9.916], [4.788, 0.694, 13.411]], "Si": [[10.838, 6.329, 10.943], [12.837, 2.328, 0.762], [1.035, 3.884, 4.508], [3.885, 6.235, 0.177], [6.247, 8.409, 1.957], [4.189, 10.778, 6.652], [1.728, 9.13, 13.877], [7.928, 7.582, 9.815], [5.483, 13.952, 11.618], [8.296, 13.05, 11.485], [6.253, 9.28, 8.143], [3.757, 0.673, 8.807], [12.184, 4.444, 12.781], [13.554, 2.668, 12.015], [0.199, 11.706, 14.449]]}}, "structure_relaxed_by_dft": {"cubic_cell_side_angstrom": 14.586, "positions_angstrom": {"Sb": [[9.736, 7.911, 2.742], [13.555, 8.928, 3.296], [8.959, 10.845, 14.226], [4.444, 2.456, 4.684], [7.656, 11.661, 3.755], [11.89, 14.433, 10.195], [1.445, 3.05, 9.767], [13.407, 5.641, 6.17], [13.64, 10.053, 6.921], [12.476, 11.66, 3.26], [9.933, 10.731, 2.348], [8.952, 13.52, 7.679], [3.568, 13.319, 0.249], [2.866, 13.744, 5.661], [12.753, 9.38, 9.616], [7.483, 0.906, 1.684], [10.245, 3.415, 4.485], [6.994, 3.1, 3.476], [9.468, 4.365, 8.311], [5.301, 4.239, 6.881], [9.186, 5.768, 5.814], [9.147, 2.323, 14.409], [14.544, 11.374, 10.815], [6.703, 12.038, 1.005], [5.887, 4.285, 12.834], [2.267, 9.794, 10.079], [8.36, 1.407, 5.426], [0.419, 0.572, 2.573], [12.665, 14.245, 6.234], [0.421, 7.53, 9.592]], "Se": [[14.279, 9.939, 13.151], [12.963, 2.375, 9.98], [3.287, 0.189, 2.315], [12.141, 1.031, 2.606], [4.917, 0.208, 7.142], [7.432, 5.532, 9.623], [4.127, 2.678, 9.92], [9.416, 8.141, 11.538], [1.674, 10.534, 1.307], [14.051, 5.219, 3.657], [8.504, 8.706, 7.781], [6.045, 8.793, 10.263], [4.287, 11.84, 4.51], [6.112, 11.684, 7.856], [11.349, 6.413, 8.889], [10.695, 12.454, 6.03], [8.243, 7.787, 0.549], [1.425, 0.742, 8.541], [9.053, 14.131, 3.195], [10.056, 4.362, 11.772], [4.622, 8.725, 6.785], [3.775, 13.478, 10.43], [0.869, 8.172, 7.093], [1.188, 4.632, 6.779], [6.994, 8.9, 3.892], [1.215, 13.497, 13.523], [14.515, 13.041, 4.847], [4.852, 6.693, 2.071], [6.484, 11.936, 12.082], [1.777, 7.025, 14.324], [2.329, 11.815, 7.426], [0.7, 1.763, 4.886], [3.077, 4.394, 3.522], [7.253, 2.702, 7.637], [7.397, 4.121, 0.389], [12.67, 6.581, 12.487], [11.398, 4.053, 0.571], [5.409, 6.859, 12.883], [10.373, 0.966, 8.436], [6.651, 5.945, 5.425], [0.377, 2.852, 1.079], [1.143, 2.644, 12.342], [5.167, 9.985, 0.812], [12.928, 12.589, 0.856], [11.924, 8.676, 5.376], [3.766, 4.039, 14.334], [12.134, 7.791, 1.498], [7.383, 0.504, 10.83], [11.981, 3.407, 6.461], [12.502, 0.989, 13.481], [9.678, 13.348, 13.429], [13.357, 13.09, 8.528], [3.394, 9.937, 12.46], [9.671, 12.128, 9.948], [4.858, 0.637, 13.538]], "Si": [[10.849, 6.416, 11.07], [12.826, 2.207, 0.866], [1.137, 3.975, 4.587], [3.997, 6.289, 14.563], [6.389, 8.365, 1.797], [4.292, 10.978, 6.62], [1.824, 9.261, 13.925], [7.993, 7.706, 9.796], [5.543, 14.022, 11.736], [8.384, 13.133, 11.567], [6.357, 9.449, 8.108], [3.65, 0.668, 8.981], [12.052, 4.408, 12.905], [13.468, 2.624, 12.192], [0.248, 11.778, 0.015]]}}, "run_times": ["melt and quench on a learned NEP in LAMMPS, and an anneal on PET-MAD-S 1.6, 6 runs (100 atoms): 1,060 to 1,101 s each on 4 vCPUs (AMD EPYC).", "r²SCAN+rVV10 relaxation in VASP, 6 runs (100 atoms): 448 to 1,162 s each on 16 vCPUs (AMD EPYC, Intel Xeon).", "r²SCAN response to a field in VASP, 4 runs (100 atoms): 1,586 to 3,000 s each on 16 vCPUs (AMD EPYC, Intel Xeon).", "r²SCAN+rVV10 force constants in VASP, 4 runs (100 atoms): 415 to 773 s each on 16 vCPUs (AMD EPYC, Intel Xeon).", "r²SCAN+rVV10 elastic constants in VASP, 6 runs (100 atoms): 534 to 988 s each on 16 vCPUs (AMD EPYC, Intel Xeon).", "HSE06 levels in VASP, 4 runs (100 atoms): 116 to 187 s each on 16 vCPUs (AMD EPYC, Intel Xeon).", "r²SCAN optical spectrum in VASP, 4 runs (100 atoms): 555 to 697 s each on 16 vCPUs (AMD EPYC)."]}